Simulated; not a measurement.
{"formula": "SrGeSe2", "space_group": "Pmn2_1", "property": "effective masses", "method": {"name": "r²SCAN+rVV10 without spin–orbit coupling or phonons, as the bare bands' conductivity masses, averaged over each edge's carriers at 300 K", "program": "The DFT code and BoltzTraP2 26.3.1", "known_error": "In our tests against HSE06 with spin–orbit coupling, r²SCAN's mean masses were 8% off for the electrons of 12 semiconductors and 13% off for the holes of nine, which were mostly too light."}, "notes": ["A carrier's mass is the harmonic mean over directions.", "The distance to the next band is the least at one k-point, among the states within 0.1 eV of the edge.", "Coordinates of k are in the reciprocal axes of the conventional cell.", "The remaining notes are on the crystal's structure and ground state.", "The gap in r²SCAN+rVV10 is typically 20 to 30% too narrow, by our tests."], "structure": {"cell": {"a": 4.151, "b": 11.959, "c": 4.4}, "sites": [["Sr", "2a", 0, 0.1334, 0], ["Ge", "2a", 0, 0.6182, -0.0122], ["Se", "2a", 0, 0.3912, 0.8638], ["Se", "2a", 0, 0.8696, 0.002]], "relaxed_in": "r²SCAN+rVV10", "starting_structure": "a calculated one from the Open Quantum Materials Database"}, "values": {"electron_mass_mₑ": 0.48, "electron_masses_by_direction_mₑ": {"along c": 0.25, "along a": 0.45, "along b": 50}, "electron_density_of_states_mass_mₑ": 1.9, "effective_density_of_conduction_states_at_300_K_per_cm3": 6.7e+19, "conduction_bottom_at": "near k = (0, 0.16, 0.42)", "distance_to_the_next_conduction_band_eV": 0.14, "hole_mass_mₑ": 0.72, "hole_masses_by_direction_mₑ": {"along c": 0.46, "along a": 0.55, "along b": 5.7}, "hole_density_of_states_mass_mₑ": 2.2, "effective_density_of_valence_states_at_300_K_per_cm3": 8.3e+19, "valence_top_at": "near k = (0.05, 0.5, 0.42)", "distance_to_the_next_valence_band_eV": 0.03}, "ground_state": {"method": "r²SCAN+rVV10", "program": "dft", "energy_above_hull_meV_per_atom": 114, "magnetic_order": "none"}, "notes_on_the_results": {"notes": ["The remaining notes are on the crystal's structure and ground state.", "Another structure of this formula, one from OQMD in space group Pmc2_1, lies 72 meV per atom below the crystal."]}, "run_times": {"this_property": ["r²SCAN+rVV10 single point with band energies, 2 runs (8 atoms, 50 k-points): 10 s (bands at 2 k-points) and 21 s (bands at 54 k-points) on 4 vCPUs (AMD EPYC).", "r²SCAN+rVV10 single point with band energies, 5 runs (8 atoms, 50 k-points): from 11 s (bands at 253 k-points) to 19 s (bands at 320 k-points) on 16 vCPUs (AMD EPYC), summing to 73 s.", "BoltzTraP2, band interpolation and Boltzmann transport (8 atoms, 5 bands, 767 irreducible k-points): 29 s on 4 vCPUs (AMD EPYC).", "Together these used 23 vCPU-minutes."]}}